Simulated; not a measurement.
{"formula": "LaTe", "space_group": "Fm-3m", "property": "relaxed structure and ground state", "method": {"name": "r²SCAN", "program": "dft", "spin_orbit_shift_from": {"band gap": "r²SCAN+SOC", "formation energy": "r²SCAN+SOC"}, "in_general": "The crystal is relaxed with density functional theory in a plane-wave PAW code, using r²SCAN, a meta-GGA functional, with spin. DFT starts from a learned potential's guess (PET-MAD or PET-OMat) where that lies near the starting structure, and from the starting structure too where the guess goes far. A few collinear magnetic orders are tried wherever a moment survives, and the relaxation keeps the starting symmetry unless such an order lowers it. All this is at 0 K, for perfectly ordered crystals, without zero-point energy, spin–orbit coupling, a Hubbard U or long-range dispersion forces."}, "values": {"volume_Å3_per_atom": 34.24, "density_g_per_cm3": 6.46, "formation_energy_eV_per_atom": -1.836, "cohesive_energy_eV_per_atom": 4.94, "band_gap_eV": 0.0, "formation_energy_with_spin_orbit_eV_per_atom": -1.829, "band_gap_with_spin_orbit_eV": 0.0, "magnetic_order": "none"}, "structure": {"cell": {"a": 6.494}, "sites": [["La", "4a", 0, 0, 0], ["Te", "4b", 0.5, 0.5, 0.5]], "relaxed_in": "r²SCAN", "starting_structure": "a measured one from the Crystallography Open Database", "before_relaxation": {"space_group": "Fm-3m", "cell": {"a": 6.436}, "sites": [["La", "4a", 0, 0, 0], ["Te", "4b", 0.5, 0.5, 0.5]]}}, "measured": ["Measured at an unlisted temperature: a = 6.436 Å (Ramsey et al., Inorganic Chemistry 4, 1154, 1965; COD 4344351). The relaxed volume is 2.7% larger."], "notes_on_the_results": {"notes": ["Relaxed LaTe: space group Fm-3m, 2 atoms in the primitive cell, 34.24 Å³ per atom, 6.46 g/cm³", "Neighbours: La has 6 Te at 3.25 Å [LaTe₆ octahedron]. Te has 6 La at 3.25 Å.", "Formation energy: −1.836 eV per atom, from double hcp La (space group P6_3/mmc) and trigonal Te (space group P3_121).", "Magnetism: no moments. No lower state came from starting with parallel or opposed spins. The first, coarse run had moments, which died in the relaxation.", "Band gap (r²SCAN): none, so it is a metal. The density of states at the Fermi level, averaged over about 0.1 eV, is 0.71 per eV per atom.", "In r²SCAN it is a metal with spin–orbit coupling and without it. The coupling hardly changes the density of states at the Fermi level.", "In r²SCAN the coupling raises the formation energy by 0.007 eV per atom, to −1.829."]}, "run_times": {"this_calculation": ["r²SCAN single point, 8 runs: from 4 s (2 atoms, 5×5×5 k-mesh, spin-polarised) to 8 s (4 atoms, 512 k-points, spin-polarised, light settings) on 4 vCPUs (Intel Xeon), summing to 40 s.", "r²SCAN relaxation, 3 runs (2 atoms, 4 steps): from 8 s (11×11×11 k-mesh, spin-polarised) to 9 s (15×15×15 k-mesh) on 4 vCPUs (Intel Xeon), summing to 25 s.", "r²SCAN single point with band energies (2 atoms, 9×9×9 k-mesh, bands at 108 k-points): 6 s on 4 vCPUs (Intel Xeon).", "r²SCAN single point with density of states (2 atoms, 2,000 k-points): 5 s on 4 vCPUs (Intel Xeon).", "r²SCAN+SOC single point with density of states (2 atoms, 2,000 k-points): 9 s on 4 vCPUs (Intel Xeon).", "Together these used 5.7 vCPU-minutes."]}}